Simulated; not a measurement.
{"formula": "YIrCu", "space_group": "Imma", "property": "plasma frequency and Fermi velocity", "method": {"name": "r²SCAN", "program": "The DFT code and BoltzTraP2 26.3.1", "known_error": "In our tests on 28 metals, its plasma frequencies missed the measured ones by 13% in the median and were mostly too high, most of all in the magnets Fe and FeSn, at 1.7 and 2.6 times the measured."}, "notes": ["BoltzTraP2 interpolated the bands from 320 irreducible k-points. The sums over the Fermi surface are at 300 K, without spin–orbit coupling. The plasma frequency is Drude's, unscreened. All electrons are taken to have one mean free path λ, which isn't calculated. Correlations that make electrons heavier are left out."], "structure": {"cell": {"a": 4.948, "b": 5.53, "c": 7.448}, "sites": [["Y", "4e", 0, 0.25, 0.6236], ["Ir", "4a", 0, 0, 0], ["Cu", "4c", 0.25, 0.25, 0.25]], "relaxed_in": "r²SCAN", "starting_structure": "a calculated one from the Alexandria database"}, "values": {"plasma_frequency_eV": 3.83, "rms_fermi_velocity_1e5_m_per_s": 4.5, "resistivity_times_mean_free_path_1e-16_ohm_m2": 15.7, "lowest_plasma_frequency_eV": 3.64, "highest_plasma_frequency_eV": 4.04, "resistivity_times_mean_free_path_along_best_axis_1e-16_ohm_m2": 14.0, "resistivity_times_mean_free_path_along_worst_axis_1e-16_ohm_m2": 17.8}, "ground_state": {"method": "r²SCAN", "program": "dft", "energy_above_hull_meV_per_atom": 3, "magnetic_order": "none"}, "notes_on_the_results": {"notes": ["The plasma frequency is 4.04 eV along a, 3.79 along b and 3.64 along c, with a root mean square of 3.83. On their own k-mesh, these sums have 0.47 states per eV and atom at the Fermi level.", "The resistivity times λ is 14.0 × 10⁻¹⁶ Ω m² along a, 15.8 along b and 17.8 along c, with a harmonic mean of 15.7."]}, "run_times": {"this_property": ["r²SCAN single point with band energies (6 atoms, 8×8×8 k-mesh, bands at 171 k-points): 18 s on 4 vCPUs (AMD EPYC).", "r²SCAN single point with band energies, 2 runs (6 atoms, 8×8×8 k-mesh, bands at 320 k-points): 10 to 11 s each on 16 vCPUs (AMD EPYC).", "BoltzTraP2, band interpolation and Boltzmann transport, 2 runs (6 atoms, 6 bands): 3 s (171 irreducible k-points) and 4 s (320 irreducible k-points) on 4 vCPUs (AMD EPYC).", "Together these used 7.3 vCPU-minutes."]}}